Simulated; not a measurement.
{"formula": "Mg2HgZn2Se5", "space_group": "I-4m2", "property": "Seebeck coefficient against doping and temperature", "of": {"carriers": "holes"}, "method": {"name": "Boltzmann equation at a constant relaxation time, on HSE06's bands with spin–orbit coupling, as our own script fitted them to its levels and r²SCAN's", "program": "The DFT code and BoltzTraP2 26.3.1", "known_error": "In our only tests with gaps over 1 eV in r²SCAN, on three oxides and TiCoSb, whose gaps reach 2.2 eV, it fell short of all 14 measured coefficients, typically by a third. Our checks add no k-points between the lines that a note describes, so a value can occasionally be off by several times what they show, above all where many bands cross near an edge, as in a supercell."}, "notes": ["Each mass is that of one parabolic band with as many holes and the same conductivity or Seebeck coefficient.", "While one sign of carrier conducts, the coefficient depends on how the relaxation time changes with energy, and not on its length. The second set of values has scattering in proportion to the density of states, which in doped crystals missed measurements by more, nearly always falling short, and sometimes had the wrong sign.", "Doping only moves the Fermi level in the static crystal's bands, which is crude at 10²¹ per cm³. Phonon drag and polarons are left out, and whether the crystal can be so doped or so heated isn't calculated.", "The remaining notes are on the crystal's structure and ground state.", "The gap in r²SCAN+rVV10 is typically 20 to 30% too narrow, by our tests."], "caution": "Some of these results are doubtful; see the notes after them.", "values": {"net_doping_per_cm3": [1e+18, 1e+19, 1e+20, 1e+21], "seebeck_coefficient_microvolt_per_K": {"300 K": [508, 316, 158, 47], "600 K": [633, 436, 248, 86], "900 K": [690, 492, 297, 117]}, "seebeck_coefficient_with_scattering_by_density_of_states_microvolt_per_K": {"300 K": [407, 218, 86, 34], "600 K": [546, 351, 178, 58], "900 K": [620, 423, 236, 82]}, "seebeck_coefficient_by_axis_microvolt_per_K": {"a": {"300 K": [511, 319, 159, 47], "600 K": [634, 437, 249, 85], "900 K": [690, 491, 296, 116]}, "c": {"300 K": [434, 242, 109, 57], "600 K": [597, 402, 233, 119], "900 K": [698, 501, 315, null]}}, "conductivity_over_relaxation_time_1e18_per_ohm_m_s": {"300 K": [0.029, 0.28, 2.4, 23], "600 K": [0.024, 0.24, 2.3, 22], "900 K": [0.023, 0.23, 2.2, 21]}, "conductivity_over_relaxation_time_by_axis_1e18_per_ohm_m_s": {"a": {"300 K": [0.042, 0.41, 3.6, 34], "600 K": [0.036, 0.35, 3.4, 32], "900 K": [0.033, 0.33, 3.3, 30]}, "c": {"300 K": [0.0031, 0.028, 0.15, 1.1], "600 K": [0.0016, 0.015, 0.13, 1.3], "900 K": [0.0014, 0.014, 0.13, null]}}, "undoped_seebeck_coefficient_microvolt_per_K": {"900 K": -748}, "undoped_seebeck_coefficient_with_scattering_by_density_of_states_microvolt_per_K": {"900 K": -1009}, "undoped_seebeck_coefficient_by_axis_microvolt_per_K": {"a": {"900 K": -642}, "c": {"900 K": -1050}}, "undoped_conductivity_over_relaxation_time_1e18_per_ohm_m_s": {"900 K": 6.2e-05}, "undoped_conductivity_over_relaxation_time_by_axis_1e18_per_ohm_m_s": {"a": {"900 K": 6.9e-05}, "c": {"900 K": 4.8e-05}}, "undoped_carriers_of_each_sign_per_cm3": {"900 K": 370000000000000.0}, "fermi_level_below_the_valence_band_top_eV": {"300 K": [-0.08, -0.02, 0.06, 0.24], "600 K": [-0.24, -0.12, 0.01, 0.23], "900 K": [-0.42, -0.24, -0.05, 0.21]}, "conductivity_mass_in_electron_masses": {"300 K": [0.96, 0.99, 1.2, 1.2], "600 K": [1.2, 1.2, 1.2, 1.3], "900 K": [1.2, 1.2, 1.3, 1.4]}, "seebeck_mass_in_electron_masses": {"300 K": [1.1, 1.2, 1.4, 1.6], "600 K": [1.5, 1.5, 1.6, 1.5], "900 K": [1.5, 1.5, 1.5, 1.5]}, "highest_power_factor_over_relaxation_time_1e10_W_per_m_K2_s": {"300 K": 7.5, "600 K": 20, "900 K": 31}, "doping_at_that_power_factor_per_cm3": {"300 K": 4e+20, "600 K": 4e+20, "900 K": 6e+20}, "seebeck_coefficient_at_that_power_factor_microvolt_per_K": {"300 K": 95, "600 K": 143, "900 K": 160}, "with_a_coefficient_of_at_least_100_microvolt_per_K": {"highest_power_factor_over_relaxation_time_1e10_W_per_m_K2_s": {"300 K": 7.5}, "doping_at_that_power_factor_per_cm3": {"300 K": 3e+20}, "seebeck_coefficient_at_that_power_factor_microvolt_per_K": {"300 K": 100}}, "gap_of_these_bands_eV": 1.81}, "structure": {"cell": {"a": 4.123, "c": 29.506}, "sites": [["Mg", "4e", 0, 0, 0.1987], ["Hg", "2a", 0, 0, 0], ["Zn", "4e", 0, 0, 0.3985], ["Se", "2c", 0, 0.5, 0.25], ["Se", "4f", 0, 0.5, 0.0562], ["Se", "4f", 0, 0.5, 0.6475]], "relaxed_in": "r²SCAN+rVV10", "starting_structure": "a calculated one, made by putting other elements into a structure from the Materials Project or the Crystallography Open Database and relaxing it with the learned potential PET-OMat"}, "ground_state": {"method": "r²SCAN+rVV10", "program": "dft", "energy_above_hull_meV_per_atom": 29, "magnetic_order": "none"}, "notes_on_the_results": {"notes": ["The bands are r²SCAN's, corrected by a fit to HSE06's own levels at 36 k-points. Near the edges the fit misses a point that is left out of it by about 2 meV, on average.", "The bands have a gap of 1.81 eV, against a gap of 1.36 eV in r²SCAN with spin–orbit coupling.", "The sums count the calculated bands' states within 1.2 eV of the band edges, with BoltzTraP2's limit on the Fermi function's argument (fd._FD_XMAX) set to 60. For the second set, our script finds the mean squared velocity at each energy in bins of 0.005 meV, on up to eight randomly shifted k-meshes.", "BoltzTraP2 interpolated the bands from 170 k-points that symmetry leaves distinct, and misses further points near the edges by about 1 meV. The crystal's lattice planes lie up to 14.8 Å apart, so each k-point near a band edge was put on a line of 12 across the zone, at right angles to those planes. As a check, the sums were repeated with lines of half as many, and with a Fourier series that is smoother from one line to the next, each time with other random shifts. That changes the given tables of Seebeck coefficients and conductivities by 5% or less, with a coefficient's size taken as at least 86 μV/K and at most 500. Any that it changes by over 5%, or doesn't give, is null, as is an axis's coefficient wherever its conductivity is. So is any mass or power factor that rests on one, or itself changes by over 10%, or whose best doping isn't settled.", "The undoped values hang on the gap, and the coefficient above all on the assumption that electrons and holes have the same relaxation time. At 900 K they hold only for a perfect crystal, since a real one's defects can outnumber so few carriers. At 300 and 600 K so few carriers cross the gap that they aren't given.", "The values without an axis are for grains of all orientations side by side. It can conduct under 5% as well along c as it does at best, so the coefficient there is of little use.", "The highest power factor is sought among the dopings of 10¹⁷ to 10²¹ per cm³ that give the coefficient the carriers' own sign, and leave the Fermi level within 0.5 eV of the gap. At 300 K its coefficient is under 100 μV/K in size, so the carriers' own conduction of heat would leave a poor thermoelectric."]}, "run_times": {"this_property": ["r²SCAN single point, 2 runs (10 atoms): 16 s (49 k-points) and 40 s (243 k-points) on 4 vCPUs (AMD EPYC).", "r²SCAN single point with band energies, 4 runs (10 atoms, 49 k-points): from 19 s (bands at 6 k-points) to 31 s (bands at 33 k-points) on 4 vCPUs (AMD EPYC), summing to 92 s.", "r²SCAN+SOC single point with band energies, 4 runs (10 atoms, 49 k-points): from 13 s (bands at 7 k-points) to 52 s (bands at 96 k-points) on 16 vCPUs, summing to 2.4 min.", "r²SCAN+SOC single point with band energies, 2 runs (10 atoms, 49 k-points): 46 s (bands at 4 k-points) and 67 s (bands at 6 k-points) on 4 vCPUs (AMD EPYC).", "Gaussian-process model of a hybrid's correction to the bands, 3 runs: 1 s each on 4 vCPUs (AMD EPYC), summing to 3 s.", "HSE06+SOC single point with band energies, 3 runs (10 atoms, 25 k-points, light settings): from 2.2 min (bands at 12 k-points) to 2.9 min (bands at 9 k-points) on 32 vCPUs (AMD EPYC), summing to 7.4 min.", "BoltzTraP2, band interpolation and Boltzmann transport, 3 runs (10 atoms, 12 bands): from 8 s (100 irreducible k-points) to 12 s (170 irreducible k-points) on 4 vCPUs (AMD EPYC), summing to 32 s.", "Together these used 4.9 vCPU-hours."]}}